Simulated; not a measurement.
{"formula": "NpTaO5", "space_group": "C2/c", "property": "effective masses", "method": {"name": "r²SCAN without spin–orbit coupling or phonons, as the bare bands' conductivity masses, averaged over each edge's carriers at 300 K", "program": "The DFT code and BoltzTraP2 26.3.1"}, "notes": ["A carrier's mass is the harmonic mean over directions.", "The distance to the next band is the least at one k-point, among the states within 0.1 eV of the edge.", "The masses are averaged over magnetic domains.", "The moments are held in their order, which a real crystal may have lost at 300 K. Another order, even of nearly the same energy, can halve or double a heavy mass.", "Values are capped at 50 mₑ. A heavier mass is only rough, and the interpolation's noise can make it far too light.", "In reality an actinide's 5f bands are much changed by spin–orbit coupling and by correlation, which are left out, so the figures for any edge that is made of them are only a rough guide.", "The remaining notes are on the crystal's structure and ground state.", "A partly filled 5f shell has several states in r²SCAN, and a calculation can end in one that is up to 0.1 eV per atom above the lowest, with another gap and another ranking of the magnetic orders.", "The ground state's moments on neptunium are the spins alone, without the orbital moments that spin–orbit coupling brings. The real moments on neptunium, and their order, may be quite different, or they may vanish.", "r²SCAN puts the filled 5f levels of neptunium too high and the empty ones too low, so the real gap may be much wider than r²SCAN's, as it was by 1.5 to 2 eV in our tests of three dioxides.", "With spin–orbit coupling a gap in r²SCAN is usually too narrow, so it needn't be nearer the real one than the gap without.", "r²SCAN can choose the wrong magnetic order, or give one to a crystal that really has none."], "caution": "Some of these results are doubtful; see the notes after them.", "values": {"electron_mass_mₑ": 3.8, "electron_masses_by_direction_mₑ": {"along c": 1.8, "normal to the bc plane": 4.6, "along b": 28}, "electron_density_of_states_mass_mₑ": 4.4, "effective_density_of_conduction_states_at_300_K_per_cm3": 2.3e+20, "distance_to_the_next_conduction_band_of_its_spin_eV": 0.02, "hole_mass_mₑ": 38, "hole_masses_by_direction_mₑ": {"along c": 13, "along b": "over 50", "normal to the bc plane": "over 50"}, "hole_density_of_states_mass_mₑ": 21, "effective_density_of_valence_states_at_300_K_per_cm3": 2.4e+21, "distance_to_the_next_valence_band_of_its_spin_eV": 0.03}, "structure": {"cell": {"a": 8.781, "b": 6.474, "c": 7.608, "beta": 115.69}, "sites": [["Np", "4e", 0, 0.4611, 0.25], ["Ta", "4a", 0, 0, 0], ["O", "4e", 0, 0.0734, 0.25], ["O", "8f", 0.0119, 0.2968, 0.9676], ["O", "8f", 0.2461, 0.4719, 0.3689]], "relaxed_in": "r²SCAN", "starting_structure": "a calculated one from the Alexandria database"}, "ground_state": {"method": "r²SCAN", "program": "dft", "energy_above_hull_meV_per_atom": 19, "magnetic_order": "antiferromagnetic"}, "notes_on_the_results": {"notes": ["Holes: 13.1 mₑ along c, 570 along b and 990 normal to the bc plane, with a harmonic mean of 37.9. Their density-of-states mass, with all bands and valleys, is 20.7 mₑ. At the edge's own wavevector, the next band of its spin lies 0.07 eV lower. Among the states within 0.1 eV of the edge, that vertical distance falls to about 0.03 eV.", "The gap of these bands, 1.33 eV, is well under HSE06's, 3.34, so their edges may be other states than the real ones, or have other shapes.", "The magnetic cell is twice as large as the crystal's primitive cell. That folds the bands, so the next band can be the same one, brought from another wavevector.", "The remaining notes are on the crystal's structure and ground state.", "In its magnetic order, a distortion shifts atoms by up to 0.03 Å, which is averaged out in the structure that is given."], "on_the_method": {"known_error": "We have no test on magnets or on bands as narrow as its electrons' and holes', whose masses depend strongly on the functional, and whose real carriers often hop as small polarons."}}, "run_times": {"this_property": ["r²SCAN single point with band energies, 6 runs (28 atoms, 120 k-points, spin-polarised): from 90 s (bands at 1 k-point) to 3.9 min (bands at 320 k-points) on 16 vCPUs, summing to 14 min.", "BoltzTraP2, band interpolation and Boltzmann transport (28 atoms, 20 bands, 385 irreducible k-points): 10 s on 4 vCPUs (Intel Xeon).", "Together these used 3.8 vCPU-hours."]}}